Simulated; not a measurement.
{"formula": "As2O3", "space_group": "C2", "property": "refractive index and optical absorption", "method": {"name": "r²SCAN+rVV10 by independent particles, moved to HSE06's gap, without excitons, local fields, phonons or spin–orbit coupling", "program": "dft", "known_error": "In our tests on 54 crystals with direct gaps over 1.2 eV, it missed the refractive index measured below the gap by 3% on average, while Abbe numbers were about a quarter too high, and absorption near the edge was often only half the measured."}, "notes": ["Local fields would lower the index and the absorption most for light polarised perpendicular to its layers. In our tests on four layered semiconductors, that index less the one within the layers was 0.2 to 0.6 too high, so a large birefringence may be half the real one, and a small one many times too small or of the wrong sign.", "The remaining notes are on the crystal's structure and ground state.", "The gap in r²SCAN+rVV10 is typically 20 to 30% too narrow, by our tests."], "structure": {"cell": {"a": 8.395, "b": 4.464, "c": 5.219, "beta": 122.47}, "sites": [["As", "4c", 0.2198, 0, 0.1869], ["O", "2a", 0, 0.8006, 0], ["O", "4c", 0.1514, 0.2025, 0.8419]], "relaxed_in": "r²SCAN+rVV10", "starting_structure": "a calculated one from the Alexandria database"}, "values": {"refractive_index_at_long_wavelengths": 1.89, "electronic_permittivity": 3.57, "refractive_index_at_589_nm": 1.93, "refractive_index_at_589_nm_by_polarisation": {"perpendicular to the ab plane": 1.85, "along b": 1.97, "along a": 1.97}, "birefringence_at_long_wavelengths": 0.106, "birefringence_at_589_nm": 0.117, "abbe_number": 29, "onset_of_direct_absorption_at_1_per_μm_eV": 5.02, "onset_above_band_gap_eV": 0.5, "onset_of_direct_absorption_at_10_per_μm_eV": 5.11, "direct_absorption_at_589_nm_per_μm": 0, "efficiency_of_an_ideal_solar_cell_0.5_μm_thick_by_direct_absorption_percent": 0.0}, "measured": ["Measured on As2O3 (claudetite): refractive index 1.92 (at 589 nm, anisotropic crystal).", "Measured on As2O3 (isotropic, octahedral form, Fd-3m): refractive index 1.755 (at 589 nm, made by sublimation).", "Measured on As2O3 (claudetite): refractive index 1.92 (biaxial crystal).", "Measured on As2O3 (phase not stated): refractive index 1.755 (at 589 nm, 3-coordinate polymorph).", "Measured on As2O3 (phase not stated): refractive index 1.755 (at 589 nm, cation coordination 3, mean if anisotropic).", "Measured on As2O3 (phase not stated): refractive index 1.755 (single crystal, at 589 nm).", "Measured on As2O3 (claudetite, P21/c): size of the birefringence 0.14 (greatest minus least index)."], "ground_state": {"method": "r²SCAN+rVV10", "program": "dft", "energy_above_hull_meV_per_atom": 15, "magnetic_order": "none"}, "notes_on_the_results": {"notes": ["Every transition is moved up by 0.87 eV, which makes the least direct gap 5.01 eV, as in HSE06. The band gap in HSE06 is 4.52 eV, and without phonons nothing is absorbed between the two.", "The transition across r²SCAN+rVV10's least direct gap, at Γ, is allowed: its Kane energy 2|p|²/m is 1.72 eV, as a mean over polarisations.", "Some polarisation reaches 1 per μm at 5.01 eV, and at 5.23 eV all of them do, a spread of 0.22 eV. The first polarisation lies at 19° from a and the last at 55° from c, 86° apart.", "Up to 12 eV, the mean ε₂, smoothed by 0.1 eV, has peaks of 5.0 at 6.8 eV, 4.4 at 8.1 eV, 3.7 at 9.3 eV and 3.2 at 11.5 eV.", "The onsets share the error of HSE06's gap. In our tests on crystals other than halides to which it gave 4 to 6 eV, HSE06 missed 14 measured band gaps by 0.4 eV on average, nearly always too narrow, and 28 edges of absorption by as much, either way.", "The remaining notes are on the crystal's structure and ground state.", "The crystal's relaxation began in space group P1 with 5 atoms in the primitive cell, and ended within 0.03 Å of the higher symmetry of space group C2.", "The crystal lies 15 meV per atom above another structure of this formula, a measured one (COD 9009693) in space group P2_1/c."]}, "run_times": {"this_property": ["HSE06 single point with band energies (5 atoms, 75 k-points, bands at 3 k-points): 8 s on 16 vCPUs (AMD EPYC).", "r²SCAN+rVV10 single point with independent-particle optics (5 atoms, 192 k-points, 42 bands, k·p interpolation between the k-points): 25 s on 4 vCPUs (AMD EPYC).", "r²SCAN+rVV10 single point with independent-particle optics (5 atoms, 192 k-points, 1 k-point for the optics, 11 empty bands): 19 s on 4 vCPUs (AMD EPYC).", "Together these used 5.1 vCPU-minutes."]}}